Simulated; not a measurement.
{"series": "The Σ21 (4-21)[11-2] symmetric tilt boundary in fcc crystals", "what_changes": "the crystal", "about": "These values are gathered from the members' own records, and the series may have further members that aren't given here. A pair of members is compared in the methods that have both. The methods disagree on it if two put it in opposite orders, each by more than any stated margin, and it's otherwise too close to tell if one is within that margin. Signs are counted likewise. A percentage is null where the mean size is within the margin. Agreement between methods doesn't show that they're right.", "quantities": [{"quantity": "the boundary's energy, in J/m²", "methods_and_checks": [{"for": ["Ag", "Al", "Au", "Cu", "Ir", "Rh"], "about": "DFT at 0 K in the DFT code, on the lowest form that a search with potentials found, but for any that was set aside. r²SCAN relaxed it, and PBEsol and RPBE are single points, scaled to their own bulk volumes. The parted faces keep the boundary's repeat, with no larger reconstruction, and may keep part of the boundary. This sort missed its lab check, of clean boundaries in metals. The median of three of our higher-energy boundaries stood for a polycrystal. The energies were measured hot, and ours are at 0 K. Works of separation are unchecked."}, {"for": ["Co", "Ni", "Pd", "Pt"], "about": "DFT at 0 K in the DFT code, on the lowest form that a search with potentials found, but for any that was set aside. The parted faces keep the boundary's repeat, with no larger reconstruction, and may keep part of the boundary. This sort missed its lab check, of clean boundaries in metals. The median of three of our higher-energy boundaries stood for a polycrystal. The energies were measured hot, and ours are at 0 K. Works of separation are unchecked."}], "members": [{"member": "Ag", "r²SCAN": 0.502, "PBEsol": 0.601, "RPBE": 0.396}, {"member": "Al", "r²SCAN": 0.615, "PBEsol": 0.514, "RPBE": 0.456}, {"member": "Au", "r²SCAN": 0.375, "PBEsol": 0.516, "RPBE": 0.296}, {"member": "Co"}, {"member": "Cu", "r²SCAN": 0.874, "PBEsol": 0.911, "RPBE": 0.71}, {"member": "Ir", "r²SCAN": 1.758, "PBEsol": 1.926, "RPBE": 1.606}, {"member": "Ni"}, {"member": "Pd"}, {"member": "Pt"}, {"member": "Rh", "r²SCAN": 1.465, "PBEsol": 1.617, "RPBE": 1.316}]}, {"quantity": "the work of separation, in J/m²", "methods_and_checks": [{"for": ["Ag", "Al", "Au", "Cu", "Ir", "Rh"], "about": "DFT at 0 K in the DFT code, on the lowest form that a search with potentials found, but for any that was set aside. r²SCAN relaxed it, and PBEsol and RPBE are single points, scaled to their own bulk volumes. The parted faces keep the boundary's repeat, with no larger reconstruction, and may keep part of the boundary. This sort missed its lab check, of clean boundaries in metals. The median of three of our higher-energy boundaries stood for a polycrystal. The energies were measured hot, and ours are at 0 K. Works of separation are unchecked."}, {"for": ["Co", "Ni", "Pd", "Pt"], "about": "DFT at 0 K in the DFT code, on the lowest form that a search with potentials found, but for any that was set aside. The parted faces keep the boundary's repeat, with no larger reconstruction, and may keep part of the boundary. This sort missed its lab check, of clean boundaries in metals. The median of three of our higher-energy boundaries stood for a polycrystal. The energies were measured hot, and ours are at 0 K. Works of separation are unchecked."}], "members": [{"member": "Ag", "r²SCAN": 1.7, "PBEsol": 1.85, "RPBE": 0.98}, {"member": "Al", "r²SCAN": 1.66, "PBEsol": 1.82, "RPBE": 1.37}, {"member": "Au", "r²SCAN": 1.78, "PBEsol": 1.98, "RPBE": 1.05}, {"member": "Co"}, {"member": "Cu", "r²SCAN": 2.93, "PBEsol": 3.08, "RPBE": 2.04}, {"member": "Ir", "r²SCAN": 4.66, "PBEsol": 4.92, "RPBE": 3.78}, {"member": "Ni"}, {"member": "Pd"}, {"member": "Pt"}, {"member": "Rh", "r²SCAN": 4.01, "PBEsol": 4.35, "RPBE": 3.15}]}, {"quantity": "the excess volume, in Å³/Å²", "methods_and_checks": [{"for": ["Ag", "Al", "Au", "Cu", "Ir", "Rh"], "about": "DFT at 0 K in the DFT code, on the lowest form that a search with potentials found, but for any that was set aside. r²SCAN relaxed it, and PBEsol and RPBE are single points, scaled to their own bulk volumes. The parted faces keep the boundary's repeat, with no larger reconstruction, and may keep part of the boundary. This sort missed its lab check, of clean boundaries in metals. The median of three of our higher-energy boundaries stood for a polycrystal. The energies were measured hot, and ours are at 0 K. Works of separation are unchecked."}, {"for": ["Co", "Ni", "Pd", "Pt"], "about": "DFT at 0 K in the DFT code, on the lowest form that a search with potentials found, but for any that was set aside. The parted faces keep the boundary's repeat, with no larger reconstruction, and may keep part of the boundary. This sort missed its lab check, of clean boundaries in metals. The median of three of our higher-energy boundaries stood for a polycrystal. The energies were measured hot, and ours are at 0 K. Works of separation are unchecked."}], "members": [{"member": "Ag", "r²SCAN": 0.28}, {"member": "Al", "r²SCAN": 0.39}, {"member": "Au", "r²SCAN": 0.32}, {"member": "Co"}, {"member": "Cu", "r²SCAN": 0.24}, {"member": "Ir", "r²SCAN": 0.35}, {"member": "Ni"}, {"member": "Pd"}, {"member": "Pt"}, {"member": "Rh", "r²SCAN": 0.31}]}]}